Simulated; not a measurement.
{"formula": "ZnS", "space_group": "P6_3mc", "property": "Seebeck coefficient against doping and temperature", "of": {"carriers": "holes"}, "method": {"name": "Boltzmann equation at a constant relaxation time, on r²SCAN's bands with spin–orbit coupling", "program": "The DFT code and BoltzTraP2 26.3.1", "known_error": "In our only tests with gaps over 1 eV in r²SCAN, on three oxides and TiCoSb, whose gaps reach 2.2 eV, it fell short of all 14 measured coefficients, typically by a third. Our checks add no k-points between the lines that a note describes, so a value can occasionally be off by several times what they show, above all where many bands cross near an edge, as in a supercell."}, "notes": ["Each mass is that of one parabolic band with as many holes and the same conductivity or Seebeck coefficient.", "The values without an axis are for grains of all orientations side by side.", "While one sign of carrier conducts, the coefficient depends on how the relaxation time changes with energy, and not on its length. The second set of values has scattering in proportion to the density of states, which in doped crystals missed measurements by more, nearly always falling short, and sometimes had the wrong sign.", "The highest power factor is sought among the dopings of 10¹⁷ to 10²¹ per cm³ that give the coefficient the carriers' own sign, and leave the Fermi level within 0.5 eV of the gap.", "Doping only moves the Fermi level in the static crystal's bands, which is crude at 10²¹ per cm³. Phonon drag and polarons are left out, and whether the crystal can be so doped or so heated isn't calculated.", "The remaining notes are on the crystal's structure and ground state.", "The gap in r²SCAN is typically 20 to 30% too narrow, by our tests."], "structure": {"cell": {"a": 3.81, "c": 43.577}, "sites": [["Zn", "2a", 0, 0, 0], ["Zn", "2a", 0, 0, 0.2142], ["Zn", "2b", "1/3", "2/3", 0.0714], ["Zn", "2b", "1/3", "2/3", 0.2856], ["Zn", "2b", "1/3", "2/3", 0.4286], ["Zn", "2b", "1/3", "2/3", 0.6428], ["Zn", "2b", "1/3", "2/3", 0.8571], ["S", "2a", 0, 0, 0.0535], ["S", "2a", 0, 0, 0.2677], ["S", "2b", "1/3", "2/3", 0.1249], ["S", "2b", "1/3", "2/3", 0.3391], ["S", "2b", "1/3", "2/3", 0.4821], ["S", "2b", "1/3", "2/3", 0.6963], ["S", "2b", "1/3", "2/3", 0.9107]], "relaxed_in": "r²SCAN", "starting_structure": "a calculated one from the Materials Project"}, "values": {"net_doping_per_cm3": [1e+18, 1e+19, 1e+20, 1e+21], "seebeck_coefficient_microvolt_per_K": {"300 K": [561, 366, 192, 66], "600 K": [676, 478, 285, null], "900 K": [733, 534, 338, 156]}, "seebeck_coefficient_with_scattering_by_density_of_states_microvolt_per_K": {"300 K": [479, 285, 124, 46], "600 K": [604, 407, 221, null], "900 K": [670, 472, 280, null]}, "seebeck_coefficient_by_axis_microvolt_per_K": {"a": {"300 K": [566, 370, 194, 68], "600 K": [680, 482, 290, 122], "900 K": [738, 540, 344, 161]}, "c": {"300 K": [null, null, null, null], "600 K": [null, null, null, null], "900 K": [null, null, null, null]}}, "conductivity_over_relaxation_time_1e18_per_ohm_m_s": {"300 K": [0.02, 0.2, 1.9, null], "600 K": [null, null, null, null], "900 K": [null, null, null, null]}, "conductivity_over_relaxation_time_by_axis_1e18_per_ohm_m_s": {"a": {"300 K": [0.023, 0.23, 2.2, 22], "600 K": [0.022, 0.22, 2.2, 22], "900 K": [0.022, 0.22, 2.2, 22]}, "c": {"300 K": [null, null, null, null], "600 K": [null, null, null, null], "900 K": [null, null, null, null]}}, "fermi_level_below_the_valence_band_top_eV": {"300 K": [-0.1, -0.04, 0.03, 0.18], "600 K": [-0.26, -0.14, -0.02, 0.17], "900 K": [-0.45, -0.27, -0.09, 0.15]}, "conductivity_mass_in_electron_masses": {"300 K": [1.4, 1.4, 1.5, null], "600 K": [null, null, null, null], "900 K": [null, null, null, null]}, "seebeck_mass_in_electron_masses": {"300 K": [1.7, 1.7, 1.9, 2.3], "600 K": [2.0, 2.1, 2.1, null], "900 K": [2.1, 2.1, 2.1, 2.2]}, "highest_power_factor_over_relaxation_time_1e10_W_per_m_K2_s": {"300 K": null, "600 K": null, "900 K": null}, "doping_at_that_power_factor_per_cm3": {"300 K": null, "600 K": null, "900 K": null}, "seebeck_coefficient_at_that_power_factor_microvolt_per_K": {"300 K": null, "600 K": null, "900 K": null}, "gap_of_these_bands_eV": 2.69}, "ground_state": {"method": "r²SCAN", "program": "dft", "energy_above_hull_meV_per_atom": 0, "magnetic_order": "none"}, "notes_on_the_results": {"notes": ["The bands have a gap of 2.69 eV, against a gap of 2.71 eV without spin–orbit coupling.", "The sums count the calculated bands' states within 1.2 eV of the band edges, with BoltzTraP2's limit on the Fermi function's argument (fd._FD_XMAX) set to 60. For the second set, our script finds the mean squared velocity at each energy in bins of 0.005 meV, on up to eight randomly shifted k-meshes.", "BoltzTraP2 interpolated the bands from 159 k-points that symmetry leaves distinct, and misses further points near the edges by about 2 meV. The crystal's lattice planes lie up to 43.6 Å apart, so each k-point near a band edge was put on a line of 16 across the zone, at right angles to those planes. As a check, the sums were repeated with lines of half as many, and with a Fourier series that is smoother from one line to the next, each time with other random shifts. That changes the given tables of Seebeck coefficients and conductivities by 5% or less, with a coefficient's size taken as at least 86 μV/K and at most 500. Any that it changes by over 5%, or doesn't give, is null, as is an axis's coefficient wherever its conductivity is. So is any mass or power factor that rests on one, or itself changes by over 10%, or whose best doping isn't settled."]}, "run_times": {"this_property": ["r²SCAN+SOC single point with band energies, 4 runs (28 atoms, 36 k-points): from 36 s (bands at 11 k-points) to 71 s (bands at 31 k-points) on 16 vCPUs, summing to 3.1 min.", "r²SCAN+SOC single point with band energies (28 atoms, 36 k-points, bands at 127 k-points): 3.7 min on 16 vCPUs (Intel Xeon).", "BoltzTraP2, band interpolation and Boltzmann transport, 3 runs (28 atoms, 84 bands): from 1.9 min (91 irreducible k-points) to 7.0 min (159 irreducible k-points) on 4 vCPUs (AMD EPYC), summing to 13 min.", "Together these used 2.7 vCPU-hours."]}}